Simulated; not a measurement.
{"formula": "Ag2AlBS4", "space_group": "I-4", "property": "thermal expansion", "method": {"name": "the quasi-harmonic approximation to first order (Grüneisen's relation), by finite displacements in r²SCAN", "program": "The DFT code for the forces and stresses, with our own scripts for the phonons and their sums", "known_error": "In our test of r²SCAN on 31 insulators without moments, mostly simple and all bonded in three dimensions, the mean coefficient near 300 K was typically 9% from the measured one, and nine in ten were within 20%, while the seven whose axes were compared, all uniaxial, were typically 1 × 10⁻⁶/K off along an axis and 4 at worst, which a crystal that expands more may exceed."}, "notes": ["The phonons are frozen waves at 4 special wavevectors, in supercells of up to 32 atoms, with the crystal pulled and pushed by up to 0.8%.", "The modes and the stiffness are kept as at 0 K, so above 300 K a real crystal's coefficient usually rises further than these do.", "The full quasi-harmonic approximation, which lets the crystal soften as it swells and here, as a simplification, takes each frequency as a straight line in the strain, tends to overshoot in insulators.", "The listed modes are at the volume of 0 K, and their Grüneisen parameters are for pressure from all sides. A single mode's is less sure than a group's, above all at a low frequency.", "Left out are defects, melting and other changes of phase, and any anharmonicity beyond the modes' shift with strain.", "A mean coefficient is over the directions, and at one temperature unless a range is named. The bulk moduli are Reuss's bound. Those at 0 and 300 K are the static lattice's at those temperatures' volumes, so they have only the softening that comes from swelling. The modes are grouped by frequency, and their Grüneisen parameters are weighted by heat capacity. Those, the thermal pressures and any compliances are at the volume of 0 K with zero-point motion, and the mean coefficient is the thermal pressure over three times the modulus there.", "Wavevectors q are in the reciprocal axes of the conventional cell.", "The remaining notes are on the crystal's structure and ground state.", "r²SCAN puts Cu's and Ag's filled d levels too high, so such a compound's gap is typically 0.6 to 1.1 eV too narrow, and can close."], "caution": "Some of these results are doubtful; see the notes after them.", "structure": {"cell": {"a": 5.59, "c": 9.546}, "sites": [["Ag", "2a", 0, 0, 0], ["Ag", "2c", 0, 0.5, 0.25], ["Al", "2b", 0, 0, 0.5], ["B", "2d", 0, 0.5, 0.75], ["S", "8g", 0.1821, 0.2784, 0.6353]], "relaxed_in": "r²SCAN", "starting_structure": "a calculated one from the Alexandria database"}, "values": {"mean_linear_expansion_at_300_K_1e-6_per_K": 7.8, "expansion_by_axis_at_300_K_1e-6_per_K": {"a": 18.1, "b": 18.1, "c": -12.9}, "thermal_pressure_by_axis_at_300_K_MPa_per_K": {"a": 2.3, "b": 2.3, "c": 1.3}, "compliances_at_0_K_per_TPa": {"S11 + S12": 12.8, "S13": -9.2, "S33": 23.5}, "mean_linear_expansion_by_temperature_1e-6_per_K": {"100 K": 3.6, "200 K": 6.4, "300 K": 7.8, "400 K": 8.4, "500 K": 8.8, "700 K": 9.1, "1000 K": null, "1300 K": null}, "mean_linear_expansion_from_300_to_1000_K_1e-6_per_K": null, "fully_quasi_harmonic_expansion_at_300_K_1e-6_per_K": 8.1, "mean_gruneisen_parameter_at_300_K": 1.01, "mean_frequency_by_third_of_the_modes_cm-1": {"lowest": 75, "middle": 238, "highest": 486}, "gruneisen_parameter_by_third_of_the_modes": {"lowest": 0.8, "middle": 1.1, "highest": 1.3}, "part_of_mean_expansion_by_third_of_the_modes_1e-6_per_K": {"lowest": 2.2, "middle": 3.0, "highest": 2.5}, "thermal_pressure_at_300_K_MPa_per_K": 1.9, "zero_point_swelling_percent_of_volume": 0.62, "volume_at_300_K_Å3_per_atom": 18.84, "density_at_300_K_g_per_cm3": 4.21, "static_bulk_modulus_GPa": 83, "bulk_modulus_at_0_K_GPa": 81, "bulk_modulus_at_300_K_GPa": 79, "heat_capacity_at_constant_pressure_at_300_K_J_per_K_mol_atoms": 21.2, "specific_heat_at_300_K_J_per_g_K": 0.444, "calculated_wavevectors": [{"at": "q = (1/4, 0, 1/4)", "percent_of_zone": 25.0, "modes_as_cm-1_and_gruneisen_parameter": [[30, -2.1], [38, -1.1], [44, -0.1], [53, 0.7], [60, 1.5], [70, 1.8], [112, 1.7], [135, 2.0], [146, 1.2], [193, 1.19], [207, 1.38], [246, 1.08], [258, 1.04], [277, 0.9], [287, 0.89], [314, 0.8], [320, 1.04], [400, 1.12], [433, 1.46], [442, 1.54], [463, 1.31], [582, 1.32], [605, 1.28], [628, 1.16]]}, {"at": "q = (1/4, 0, 3/4)", "percent_of_zone": 25.0, "modes_as_cm-1_and_gruneisen_parameter": [[41, -0.7], [49, 0.3], [53, 0.9], [60, 1.2], [65, 1.1], [66, 1.4], [135, 1.2], [159, 1.0], [183, 1.09], [190, 0.87], [200, 1.37], [229, 1.31], [250, 1.22], [267, 0.99], [273, 1.2], [300, 0.64], [338, 1.22], [373, 1.19], [439, 1.47], [444, 1.54], [471, 1.21], [594, 1.26], [617, 1.21], [625, 1.17]]}, {"at": "q = (1/2, 1/4, 1/4)", "percent_of_zone": 25.0, "modes_as_cm-1_and_gruneisen_parameter": [[44, -0.4], [46, 0.1], [54, 1.2], [61, 0.8], [65, 1.4], [69, 1.4], [135, 1.1], [152, 0.9], [177, 0.71], [186, 1.26], [202, 1.44], [231, 1.53], [246, 1.17], [262, 1.13], [282, 1.01], [312, 0.69], [342, 1.1], [381, 1.12], [434, 1.45], [443, 1.51], [468, 1.29], [588, 1.3], [615, 1.23], [622, 1.2]]}, {"at": "q = (1/4, 1/2, 1/4)", "percent_of_zone": 25.0, "modes_as_cm-1_and_gruneisen_parameter": [[44, 0.2], [48, 0.1], [54, 0.8], [58, 1.2], [65, 1.2], [70, 1.3], [139, 0.7], [155, 0.9], [172, 1.43], [188, 1.06], [199, 1.2], [232, 1.3], [245, 1.33], [260, 1.17], [282, 0.99], [312, 0.72], [343, 1.11], [382, 1.1], [433, 1.46], [442, 1.52], [469, 1.27], [589, 1.29], [612, 1.25], [625, 1.19]]}]}, "ground_state": {"method": "r²SCAN", "program": "dft", "energy_above_hull_meV_per_atom": 28, "magnetic_order": "none"}, "notes_on_the_results": {"notes": ["As a check, a set that samples the zone more coarsely (3 special wavevectors, in supercells of up to 32 atoms) gives a mean coefficient of 7.7 × 10⁻⁶/K and a mean Grüneisen parameter of 1.00, both at 300 K. Along an axis the two sets' coefficients differ by up to 1.4 × 10⁻⁶/K. Both sets were chosen by the learned potentials PET-OMAD and PET-MAD, which give 2.5 and 7.8 × 10⁻⁶/K for the mean coefficient at 300 K, on structures that the potentials relaxed and DFT didn't.", "By 1000 K its length along an axis has changed by over 1.7%, beyond which this first-order theory isn't trusted. At face value, and if the crystal stays solid, its mean coefficients in 10⁻⁶/K are 9.3 at 1000 K, 9.4 at 1300 K and an average of 8.9 from 300 to 1000 K, none of which is counted as a result.", "In the coarser set of wavevectors, the Grüneisen parameters of the groups of modes differ by up to 0.01, and their mean frequencies by up to 1%.", "Modes with a negative Grüneisen parameter cancel 5% of what the rest adds to the mean coefficient. In the coarser set that share is 5%.", "In DFT the crystal has no imaginary mode at the wavevectors that were calculated for these numbers, near the volume that zero-point motion gives it. It is stable throughout the zone in the learned potentials PET-OMAD, PET-MAD and PET-OMat, on structures that the potentials relaxed and DFT didn't.", "A separate calculation of its harmonic spectrum, by frozen waves, found no imaginary mode at its own wavevectors."]}, "run_times": {"this_property": ["The learned potential PET-OMAD, relaxation, and quasi-harmonic phonons in supercells (8-atom unit cell): 2.3 min on 4 vCPUs (AMD EPYC).", "The learned potential PET-MAD, relaxation, and quasi-harmonic phonons in supercells (8-atom unit cell): 2.9 min on 4 vCPUs (AMD EPYC).", "The learned potential PET-OMat, relaxation, and quasi-harmonic phonons in supercells (8-atom unit cell): 2.3 min on 4 vCPUs (AMD EPYC).", "r²SCAN single point, 16 runs (8 atoms, 144 k-points): 7 to 11 s each on 4 vCPUs, summing to 2.3 min.", "r²SCAN single point, 576 runs (32 atoms): from 10 s (32 k-points) to 75 s (36 k-points) on 16 vCPUs, summing to 3.9 h.", "Together these used 62 vCPU-hours."]}}